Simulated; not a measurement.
{"formula": "AgBi2Se3Cl", "space_group": "P2_1/m", "property": "lattice thermal conductivity", "of": {"temperature_K": 600}, "method": {"name": "the phonons' Boltzmann equation with three-phonon, four-phonon and isotope scattering, and wave-like tunnelling between branches, on forces from r²SCAN+rVV10", "program": "The DFT code, phono3py 4.13 and FourPhonon 1.3, with our own scripts for the force constants", "known_error": "In our tests near 300 K, some in PBEsol, crystals that were too anharmonic for this method or had imaginary modes came out at 0.3 to 4 times the measured value."}, "notes": ["An element's sites are numbered in the order in which the structure lists them.", "Wavevectors q are in the reciprocal axes of the conventional cell.", "The vibrations are calculated without spin–orbit coupling, which can shift them with such heavy atoms.", "The remaining notes are on the crystal's structure and ground state.", "r²SCAN+rVV10 puts Cu's and Ag's filled d levels too high, so such a compound's gap is typically 0.6 to 1.1 eV too narrow, and can close.", "With spin–orbit coupling a gap in r²SCAN+rVV10 is usually too narrow, so it needn't be nearer the real one than the gap without."], "caution": "Some of these results are doubtful; see the notes after them.", "values": {"conductivity_W_per_m_K": null}, "structure": {"cell": {"a": 8.025, "b": 4.105, "c": 11.145, "beta": 104.13}, "sites": [["Ag", "2e", 0.0488, 0.25, 0.4136], ["Bi", "2e", 0.1912, 0.25, 0.9329], ["Bi", "2e", 0.5334, 0.25, 0.3425], ["Se", "2e", 0.0458, 0.25, 0.151], ["Se", "2e", 0.2024, 0.25, 0.6649], ["Se", "2e", 0.69, 0.25, 0.5884], ["Cl", "2e", 0.5948, 0.25, 0.9021]], "relaxed_in": "r²SCAN+rVV10", "starting_structure": "a measured one from the Crystallography Open Database"}, "ground_state": {"method": "r²SCAN+rVV10", "program": "dft", "energy_above_hull_meV_per_atom": 0, "magnetic_order": "none"}, "notes_on_the_results": {"notes": ["The conductivity isn't settled, since at 600 K the calculated widths of its phonons are on average 21.4% of their frequencies, counting none as over 100%, and we trust this perturbation theory only up to 8%. The fitted force constants give no imaginary phonon.", "The solution itself came to 0.41 W/(m K), as a mean over directions. That and the figures below may be far off, and count as no values. In our tests, crystals that were too anharmonic mostly came out at 0.4 to 0.9 times their measured conductivities, but CuI at 4 times. The force constants were fitted to the forces in 100 randomly displaced supercells, with Born charges found by perturbation theory with r²SCAN.", "By direction, the solution came to 0.38 W/(m K) along a, 0.49 along b and 0.37 along c, and its principal values are 0.30, 0.42 and 0.49. The lowest lies 37° from the normal to a and b.", "The heat capacity is 1.62 MJ/(m³ K). In displacements as large as classical thermal motion's, the cubic forces are 29% of the harmonic ones. The strongest bonds set that figure, which says little of a loosely held atom. Over all the modes, most of which carry little heat, the phonons' widths are on average 21.4% of their frequencies. Four-phonon collisions make 26% of the scattering of those that carry the heat.", "Half of the heat is carried by phonons below 26 cm⁻¹, and nine tenths below 116, in a spectrum that reaches 198. Half is carried by free paths of over 2.2 nm, in modes that hold 0.96% of the heat capacity. Half is carried by phonons that are faster than 1.3 km/s, and half by those that live longer than 1.7 ps. These medians follow whichever modes still carry the heat, so more scattering can raise them.", "By frequency, in steps of 20 cm⁻¹ from zero, the shares of the heat are 38, 29, 10, 5, 4, 6 and 4%, with 5% above 140. By branch, counted from the lowest at each wavevector, the first 6 carry 19, 20, 21, 5, 2 and 2%, and the other 36 together 30%.", "These are the 8 modes with the largest shares of the heat on this mesh of 525 wavevectors, each with its number of equivalent wavevectors, its frequency, speed and lifetime, and their joint share: branch 3 at q = (0, 1/15, 0), ×2, 18 cm⁻¹, 3.2 km/s, 11 ps, 5.4%; branch 3 at q = (1/7, 0, 0), ×2, 17 cm⁻¹, 2.7 km/s, 9.4 ps, 3.8%; branch 2 at q = (1/7, 0, 0), ×2, 11 cm⁻¹, 1.8 km/s, 16 ps, 2.9%; branch 2 at q = (0, 0, 1/5), ×2, 11 cm⁻¹, 1.6 km/s, 17 ps, 2.7%; branch 3 at q = (1/7, 0, −1/5), ×2, 24 cm⁻¹, 3.0 km/s, 5.1 ps, 2.6%; branch 2 at q = (1/7, 1/15, 0), ×4, 13 cm⁻¹, 1.7 km/s, 9.3 ps, 2.4%; branch 1 at q = (1/7, 1/15, 0), ×4, 11 cm⁻¹, 1.3 km/s, 14 ps, 2.2%; branch 3 at q = (0, 0, 1/5), ×2, 19 cm⁻¹, 2.9 km/s, 4.4 ps, 2.1%. The modes nearest Γ also stand for the longer waves that the mesh misses, so their shares, and those of the lowest frequencies, depend on the mesh. The four-phonon rates are sampled at random, so the lifetime and share of a mode that is scattered mostly that way can be far off.", "It would be 15% higher without four-phonon scattering, the same with one isotope of each element, and the same by relaxation times, which treat every collision as resisting the flow. Tunnelling between modes gives 63% of it, or 0.26 W/(m K), which is left out of the shares of the heat above. Our own correction for the longest sound waves, which phono3py's mesh samples poorly, gives 5% of the conductivity. In grains of 100 nm, whose walls scatter every phonon, it is 0.39 W/(m K), or 95% as much. That includes 0.26 W/(m K) of tunnelling, which was calculated again with the walls' scattering added to the modes' widths. Of the heat in those grains, tunnelling aside, half is carried below 28 cm⁻¹ and nine tenths below 118, and the lowest three branches carry 57%. With tunnelling, the conductivity within such a grain is 0.37 W/(m K) along a, 0.48 along b and 0.36 along c. Tunnelling isn't calculated again for the mean values without four-phonon scattering and with one isotope of each element, but is held at 0.26 W/(m K).", "By the fitted force constants, the lowest optical mode at Γ is 24 cm⁻¹, moving the atoms mostly along b, with 69% of its kinetic energy on Bi (36% on Bi1 and 33% on Bi2), 13% on Ag and 13% on Se (12% on Se1); and the lowest mode of the waves that double the cell, at q = (0, 0, 1/2), is 14 cm⁻¹, moving the atoms mostly along b, with 57% of its kinetic energy on Bi (56% on Bi2), 26% on Ag and 17% on Se. Under 40 cm⁻¹ the fit can be off by tens of cm⁻¹, and can hide a weak instability. A mode can be low because its atoms are heavy, so these shares needn't show which atom is held most loosely.", "At 600 K its phonons are strongly damped. Heat then also shifts their frequencies, which is left out, and can change the value by a third or more.", "A separate calculation of its harmonic spectrum, by frozen waves, found no imaginary mode at its own wavevectors."]}, "run_times": {"this_property": ["Drawing of randomly displaced supercells: 2 s on 4 vCPUs (AMD EPYC).", "r²SCAN+rVV10 single point, 104 runs: from 11 s (42 atoms, 8 k-points) to 99 s (70 atoms, 12 k-points) on 16 vCPUs, summing to 64 min.", "r²SCAN DFPT permittivity and Born charges with their ground state (14 atoms, 70 k-points, 270-point k-mesh for the density and further k-points of its own for the field's response): 3.1 min on 16 vCPUs (AMD EPYC).", "phono3py and FourPhonon, phonon Boltzmann transport with three-phonon scattering and randomly sampled four-phonon processes, after a fit of force constants to given forces (14 atoms, 525 three-phonon q-points): 6.2 min on 16 vCPUs (AMD EPYC).", "Together these used 20 vCPU-hours."]}}